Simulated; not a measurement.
{"formula": "FrLi3Te2", "space_group": "C2/m", "property": "relaxed structure and formation energy", "method": {"name": "r²SCAN+rVV10", "program": "dft", "known_error": "On compounds with a large volume per atom in our tests, it missed measured formation enthalpies by 0.06 eV per atom and volumes by 1.7% on average."}, "notes": ["The values with spin–orbit coupling rest on a further run, with no atom moved. All the others leave it out.", "The hull is built from a list of measured and predicted phases of these elements, in the same method. Most of those were relaxed by a learned potential and then loosely by DFT, which in a few left the potential's cell as it was.", "A label such as Li1 counts that element's sites, in the structure's order.", "The formation energy is relative to bcc Fr (a calculated form, as the solid has never been made), bcc Li and trigonal Te.", "Our list of phases has no other structure of this formula, so none was compared.", "Nearly all the compounds of Fr from which the hull is built are copies of like elements' compounds, so a missing competing phase is likelier than usual.", "Francium has no stable isotope, so this crystal is radioactive.", "The gap in r²SCAN+rVV10 is typically 20 to 30% too narrow, by our tests.", "With spin–orbit coupling a gap in r²SCAN+rVV10 is usually too narrow, so it needn't be nearer the real one than the gap without."], "values": {"formation_energy_eV_per_atom": -1.182, "energy_above_hull_meV_per_atom": 18, "band_gap_eV": 2.88, "gap_is_direct": true, "least_direct_gap_eV": 2.88, "density_g_per_cm3": 4.54, "volume_Å3_per_atom": 30.42, "magnetic_order": "none", "formation_energy_with_spin_orbit_eV_per_atom": -1.178, "band_gap_with_spin_orbit_eV": 2.67, "least_direct_gap_with_spin_orbit_eV": 2.67, "dimensions_of_bonding": 3, "is_polar": false, "nearest_neighbours_Å": {"Li–Te": 2.62, "Li–Li": 2.69, "Fr–Li": 3.94}, "neighbours": {"Fr": "7 Li at 3.94 to 4.47 Å, 7 Te at 3.97 to 4.08 Å and 3 Fr (1 at 4.57 and 2 at 4.70 Å)", "Li1": "3 Te (2 at 2.62 and 1 at 2.68 Å), 4 Li (2 at 3.05 and 2 at 3.15 Å) and 2 Fr at 3.94 and 4.30 Å [4 more Li at 3.54 to 4.11 Å]", "Li2": "5 Li (1 at 2.69, 2 at 3.09 and 2 at 3.15 Å), 4 Te (1 at 2.76, 1 at 2.83 and 2 at 2.98 Å) and 2 Fr at 4.34 Å [LiTe₄ tetrahedron, angles 100 to 120°; 1 more Li at 4.11 Å]", "Li3": "4 Li (1 at 2.69, 2 at 3.05 and 1 at 3.27 Å), 4 Te (1 at 2.72, 2 at 2.93 and 1 at 3.05 Å) and 2 Fr at 4.36 Å [LiTe₄ tetrahedron, uneven bonds, angles 97 to 120°; 2 more Li at 3.66 Å]", "Te1": "6 Li at 2.68 to 2.98 Å and 3 Fr (2 at 4.02 and 1 at 4.06 Å)", "Te2": "5 Li at 2.62 to 3.05 Å and 4 Fr (2 at 3.97 and 2 at 4.08 Å)"}, "lowest_mixture_of_other_formulas": [{"formula": "Li2Te", "space_group": "Fm-3m", "share_of_atoms": 0.5, "formation_energy_eV_per_atom": -1.178, "structure_is_from": "the Materials Project"}, {"formula": "FrLiTe", "space_group": "P4/nmm", "share_of_atoms": 0.5, "formation_energy_eV_per_atom": -1.223, "structure_is_by_analogy": true}], "energy_above_that_mixture_meV_per_atom": 18}, "structure": {"cell": {"a": 18.112, "b": 4.704, "c": 9.268, "beta": 112.41}, "sites": [["Fr", "4i", 0.1328, 0, 0.042], ["Li", "4i", 0.0657, 0, 0.3994], ["Li", "4i", 0.3097, 0, 0.5355], ["Li", "4i", 0.407, 0, 0.3775], ["Te", "4i", 0.1954, 0, 0.6652], ["Te", "4i", 0.4736, 0, 0.7329]], "relaxed_in": "r²SCAN+rVV10", "before_relaxation": {"source": "a guess, made by putting other elements into another crystal's structure, with its cell estimated from like compounds, by learned potentials and a fit to DFT's volumes", "space_group": "C2/m", "cell": {"a": 18.352, "b": 4.769, "c": 9.356, "beta": 113.08}, "sites": [["Fr", "4i", 0.1328, 0, 0.0397], ["Li", "4i", 0.0659, 0, 0.3964], ["Li", "4i", 0.3096, 0, 0.5368], ["Li", "4i", 0.4057, 0, 0.3751], ["Te", "4i", 0.1964, 0, 0.6656], ["Te", "4i", 0.4746, 0, 0.7347]]}}, "notes_on_the_results": {"notes": ["DFT reaches this structure both by itself and after a learned potential has taken the relaxation's first steps. No distortion of lower symmetry was looked for, except any that an order of spins or orbitals brings, so the crystal may be unstable against one.", "Through its 3 Te, Li1 shares edges with 4 Li, and corners with 5 Li (Li–Te–Li 86 to 127°). Through its 4 Te, Li2 shares a face with 1 Li, edges with 4 Li, and corners with 8 Li (Li–Te–Li 98 to 133°). Through its 4 Te, Li3 shares a face with 1 Li, edges with 3 Li, and corners with 9 Li (Li–Te–Li 86 to 133°). That count leaves out Fr.", "The relaxed crystal is itself among the listed phases, one built by analogy with a form of CsLi₃Te₂.", "No moments survive from a start with parallel spins.", "The band gap is direct, at Γ."]}, "run_times": {"relaxation_and_ground_state": ["The learned potential PET-MAD, first guess at the structure, which DFT may not use (12 atoms): 8 s on 4 vCPUs (AMD EPYC).", "r²SCAN+rVV10 single point, 3 runs (12 atoms): from 38 s (20 k-points) to 1.9 min (24 k-points, spin-polarised) on 4 vCPUs (Intel Xeon), summing to 4.3 min.", "r²SCAN+rVV10 single point (12 atoms, 108 k-points): 17 s on 16 vCPUs (Intel Xeon).", "r²SCAN+rVV10 relaxation (12 atoms, 36 k-points, 8 steps): 66 s on 16 vCPUs (Intel Xeon).", "r²SCAN+rVV10 relaxation (12 atoms, 16 k-points, 4 steps): 1.7 min on 4 vCPUs (Intel Xeon).", "r²SCAN+rVV10 single point with band energies (12 atoms, 24 k-points, bands at 64 k-points): 35 s on 16 vCPUs (Intel Xeon).", "r²SCAN+rVV10 single point with band energies (12 atoms, 24 k-points, bands at 5 k-points): 42 s on 4 vCPUs (Intel Xeon).", "r²SCAN+rVV10+SOC single point with band energies, 2 runs (12 atoms, 20 k-points): 58 s (bands at 11 k-points) and 9.6 min (with a search for the band edges over many further k-points) on 16 vCPUs (Intel Xeon).", "Together these used 3.8 vCPU-hours."]}}